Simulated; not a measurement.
{"formula": "Gd(SeO3)Cl", "space_group": "Pnma", "property": "Mössbauer parameters", "of": {"nucleus": "155Gd"}, "method": {"name": "r²SCAN", "program": "dft", "known_error": "In our tests its isomer shifts missed 17 measured ones by 0.02 mm/s on average, of a range of 0.7."}, "notes": ["The parameters are for atoms at rest. Velocities are for the γ ray of 86.5 keV. The coupling is eQVzz, for the ground level's tabulated quadrupole moment Q of +1270 mb (Stone, IAEA, INDC(NDS)-0833, 2021).", "The isomer shift is against a source in SmPd₃, from the density at the nucleus by a straight line that is fitted to the measured shifts of 17 sites. Thirteen of those sites are in closely related silicides, and none is in an oxide. In our tests on three metals, Vzz was 0.4 to 1.6 times the measured one.", "Spin–orbit coupling is left out, which can move the gradients at and beside Gd. In our tests it moved some heavy elements' by next to nothing, and Bi's in Bi₂Se₃ by over half.", "The gradients are those of the magnetic state, whose order, uneven filling of the orbitals or slight distortion can give a site a gradient or an asymmetry that the structure's symmetry forbids.", "The remaining notes are on the crystal's structure and ground state.", "The gap in r²SCAN is typically 20 to 30% too narrow, by our tests.", "r²SCAN can choose the wrong magnetic order, or give one to a crystal that really has none."], "caution": "The crystal's structure or ground state is in some doubt; see the notes after the results.", "values": {"sites": {"Gd": {"isomer_shift_mm_per_s": 0.55, "quadrupole_coupling_mm_per_s": -4.76, "Vzz_1e21_V_per_m2": -10.8, "asymmetry": 0.5, "Vzz_axis": "along b (towards a neighbouring O)"}}}, "structure": {"cell": {"a": 7.345, "b": 7.043, "c": 8.9}, "sites": [["Gd", "4c", 0.1072, 0.25, 0.0389], ["Se", "4c", 0.2122, 0.25, 0.6318], ["Cl", "4c", 0.4416, 0.25, 0.1828], ["O", "4c", 0.2514, 0.25, 0.817], ["O", "8d", 0.1425, 0.5745, 0.0693]], "relaxed_in": "r²SCAN", "starting_structure": "a calculated one from the Materials Project"}, "ground_state": {"method": "r²SCAN", "program": "dft", "energy_above_hull_meV_per_atom": 0, "magnetic_order": "antiferromagnetic", "kind_of_order_is_decided_in_this_method": false}, "notes_on_the_results": {"notes": ["No hyperfine field is given, since in our tests at Eu and Gd its contact part was 3 to 8 times the whole measured field.", "The remaining notes are on the crystal's structure and ground state.", "The magnetic order is undecided, since the lowest states are too close to rank with confidence."]}, "run_times": {"this_property": ["r²SCAN single point with electric field gradients (24 atoms, 96 k-points, spin-polarised): 77 s on 16 vCPUs (AMD EPYC)."]}}